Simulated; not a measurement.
{"reaction": "[InI(H₂O)₅]²⁺ + I⁻ ⇌ [InI₂(H₂O)₄]⁺ + H₂O", "what": "Binding of I⁻, to give In(III) with 2 × iodide, at a net charge of +1", "ligand": {"name": "iodide", "as_a_neutral_molecule": "HI", "SMILES_without_its_movable_protons,_and_with_its_donors_numbered": "[I-:1]"}, "about": "An equilibrium in water at 25 °C and infinite dilution, of the sort that decides what wet etches, cleans and polishes dissolve and keep in solution. A complex here has one central atom, and is given in its lowest form found, with whatever number of bound waters that has. Ions and ligands are crossed to fill series, so many of these species would really precipitate, polymerise or react further, or form too slowly to be seen, and none of that is considered.", "series": ["Binding of I⁻, to give M(III) with 2 × iodide, at a net charge of +1", "Binding of L, with a charge of −1, to give In(III) with 2 × L, at a net charge of +1", "Binding of I⁻, to give In(III) with n × iodide, at a net charge of +3 − n"], "method": {"solvent": "There are two models of the water, both inside a continuum. The fuller one gives each solute 12 explicit outer waters, beyond any that are bound to its centre. The other has no outer waters. The continuum has no hydrogen bonds, and hydrates small or highly charged ions too weakly, so without outer waters a reaction that neutralises charge is often too favourable by many powers of ten.", "structures": "The learned potential OrbMol-v2, with a cheap continuum and corrections from DFT, searched the number of bound waters, the donors, the protons' places, the shape and the conformation. The lowest forms were then relaxed in B3LYP-D4 by PySCF, in C-PCM water with SMD's radii, with def2-SVP on H to F, def2-TZVP on heavier atoms (less the main groups' f functions), and diffuse functions on N, chalcogens and halogens. They were ranked by their free energy in ωB97M-V, the main method, less 8 kJ/mol for each bound water, which is our estimate of its gain from outer waters. The lowest was given outer waters, as were any close second and any likely form with one or two more bound waters, which may last only among outer ones. The lowest of those was then taken, by that method and the potential's vibrations, or by DFT's own where those were in doubt. It's used in every method. The model with no outer waters uses the form from which that cluster was begun, which needn't be its own lowest. Except under its clusters, a species is described below as it is with no outer waters.", "outer_waters": "The learned potential searched about 250 arrangements of the outer waters on that form, and B3LYP-D4 relaxed the whole of the likeliest cluster in which the solute keeps its protons and ligands. Its vibrations are from one-sided differences of DFT's forces, less the potential's estimate of their anharmonic error. A solute X has the chemical potential of X(H₂O)₁₂, less that of (H₂O)₁₂ at a twelfth of the liquid's concentration. One minimum so stands for the liquid's many arrangements. Bound waters may come off as it relaxes, which leaves more than 12 outer ones, and those further ones are subtracted at water's own chemical potential. The solute's conformation isn't searched again among the waters, so it may keep an inner hydrogen bond that they would really open. A free ligand, or an ion with only water's ligands, usually has the mean of two or three independent searches. Any CCSD(T) value with outer waters is ωB97M-V's, plus what CCSD(T) changes in the reaction without them, in which each proton is for this counted as H₃O⁺ less H₂O. There is none if a species has another form among the waters.", "free_energies": "All methods share the terms for nuclear motion: a rigid rotor with B3LYP-D4's unscaled harmonic vibrations, from differences of its forces, with Grimme's free-rotor entropy for modes under about 100 cm⁻¹. Small imaginary wavenumbers, which waters' nearly free turns often give, count as real. The terms include the spin's multiplicity and the symmetry number, which for a complex and its clusters is that of its donors on the nearest ideal polyhedron, halved if it's chiral and its ligand isn't. A linear complex has the whole molecule's, if that is larger. Other forms, conformers and orbital degeneracy aren't counted. Solutes are at 1 mol/L, and water is the pure liquid.", "energies": "Final energies are single points by PySCF, in the def2-TZVPD basis with density fitting, in SMD's continuum of water at 25 °C, with SMD18's radii for Br and I and at least 2 Å for each metal. Elements past Kr have def2's scalar-relativistic core potentials, and there is no other relativity, no spin–orbit coupling and no counterpoise correction. The second continuum is C-PCM, with 1.2 times the van der Waals radii (1.32 Å for H, and at least 2.4 Å for metals) and no surface tensions. The values in a vacuum are on the same structures. There most ions with two or more negative charges don't bind their last electrons, which only the basis holds in. CCSD(T) is a composite estimate of its basis limit in a vacuum, with ωB97M-V's solvation energy added: Hartree–Fock in quadruple zeta, MP2's correlation extrapolated from triple and quadruple zeta (both by PySCF), and Psi4's DLPNO-CCSD(T) less its local MP2 in triple zeta, with its normal cut-offs, but for a tight one on pairs and looser ones on triples. The bases are jun-cc-pV(n+d)Z for H, B to F and Al to Cl, cc-pwCVnZ for the d block, and aug-cc-pwCVnZ less its highest diffuse shell for the heavier p block, with core potentials from Cu on. The d block's outer cores and the heavier p block's d shells are correlated, and other cores are frozen. On 14 small reactions of ours, the local approximation was 0.014 eV (0.6% of their mean size) from canonical CCSD(T) on average, and at most 0.04 eV (3%), and bound every complex a little too weakly.", "water": "With outer waters, a water molecule's chemical potential is the step from (H₂O)₁₂ to (H₂O)₁₃, by the means of about 16 searches of each. Without them, it's that of one molecule in the continuum, at 55.34 mol/L.", "properties": "Charges, spins and Wiberg's bond orders are of ωB97M-V's orbitals in SMD, in intrinsic atomic orbitals that are built on the free atoms' Hartree–Fock orbitals. The frontier levels are that calculation's too, where the lowest empty one is often a diffuse state, and the dipole is about the centre of mass.", "tests": "Of 464 species that were searched again with twice the starts, 13 came out over 14 kJ/mol lower with outer waters, which is 2.5 powers of ten in a constant, and 13 as much higher. The largest fall was 25 kJ/mol. Of 925 searches of outer waters on ions that had several, 1 ended over 25 kJ/mol above their middle one, or the lower of two. Such a stray is left out, but wouldn't be noticed in a complex with a ligand, which nearly always has only one. In 189 reactions with no outer waters, ωB97M-V/def2-QZVPPD was 2.9 kJ/mol from the main method on average (4.2% of their free energies' mean size). In 189 reactions with no outer waters, ωB97M-V by Psi4 was 0.9 kJ/mol from the main method on average (1.3% of their free energies' mean size).", "runs": "The runs below include those on rival forms, whose warnings needn't apply to the forms that are used."}, "results": [{"model": "with 12 outer waters", "equation": "[InI(H₂O)₅]²⁺ + I⁻ ⇌ [InI₂(H₂O)₄]⁺ + H₂O", "known_error": "Against 553 binding constants that were measured, or follow from measured constants, ωB97M-V's values with 12 outer waters were 2.5 powers of ten off on average (50% of their mean size), with a mean error of +1.8. The other methods' average misses were: PBE0-D3(BJ) 3.3, r²SCAN-D4 2.9, CCSD(T) 2.5 (on 131). Between like-charged cases that differ only in the ion or the ligand, the 2741 changes were off by 67% of their measured mean size, and 92% of the 1754 of a power of ten or more had the right sign. Within one oxidation state, the 2708 changes were off by 67% of their measured mean size, and 92% of the 1736 of a power of ten or more had the right sign. The check of ωB97M-V, whose marks were 2 powers of ten, 50% and 85%, was missed. For the 270 with a ligand that we class, like this one, as binding by one donor, the mean error was +0.3, with a standard deviation of 1.9. For the 137 with this case's charges, the mean error was +1.3, with a standard deviation of 2.0. For the 17 with this ion, the mean error was +0.4, with a standard deviation of 2.4. For the 4 with this ligand, the mean error was −0.8.", "scatter": "Independent searches of one solute's outer waters scatter by about 6 kJ/mol, which here is a standard deviation of about 1.5 in the value.", "log₁₀ K of binding": {"ωB97M-V": -0.6, "PBE0-D3(BJ)": 0.6, "r²SCAN-D4": 0.0, "CCSD(T)": 0.3}, "agreement": "The 4 methods differ in sign, and span 1.2. They share the structures and the model of the water, whose errors aren't in that spread."}, {"model": "with no outer waters", "equation": "[InI(H₂O)₅]²⁺ + I⁻ ⇌ [InI₂(H₂O)₄]⁺ + H₂O", "known_error": "Against 553 binding constants that were measured, or follow from measured constants, ωB97M-V's values with no outer waters were 9.3 powers of ten off on average (185% of their mean size), with a mean error of +9.3. The other methods' average misses were: PBE0-D3(BJ) 10.0, r²SCAN-D4 10.1, LC-ωPBE-D3(BJ) 10.4, CCSD(T) 9.1 (on 188). Between like-charged cases that differ only in the ion or the ligand, the 2741 changes were off by 121% of their measured mean size, and 93% of the 1754 of a power of ten or more had the right sign. Within one oxidation state, the 2708 changes were off by 120% of their measured mean size, and 93% of the 1736 of a power of ten or more had the right sign. The check of ωB97M-V, whose marks were 2 powers of ten, 50% and 85%, was missed. For the 270 with a ligand that we class, like this one, as binding by one donor, the mean error was +6.9, with a standard deviation of 5.1. For the 137 with this case's charges, the mean error was +7.7, with a standard deviation of 4.2. For the 17 with this ion, the mean error was +11.2, with a standard deviation of 5.1. For the 4 with this ligand, the mean error was +4.8.", "log₁₀ K of binding": {"ωB97M-V": 7.1, "PBE0-D3(BJ)": 8.5, "r²SCAN-D4": 7.7, "LC-ωPBE-D3(BJ)": 7.7, "CCSD(T)": 8.1}, "agreement": "The 5 methods agree in sign, and span 1.4, or 20% of ωB97M-V's value. They share the structures and the model of the water, whose errors aren't in that spread.", "in_another_continuum": {"ωB97M-V in C-PCM": 9.8}}], "free_energy's_parts_kJ_per_mol": {"ωB97M-V energy in a vacuum": -838.5, "ωB97M-V SMD solvation": 806.1, "B3LYP-D4 nuclear motion, with spin and symmetry": -8.3, "total with no outer waters": -40.7, "ωB97M-V change to the model with outer waters": 44.4, "total with 12 outer waters": 3.7}, "species": [{"species": "[InI(H₂O)₅]²⁺", "spin": "singlet", "coordination_number": 6, "shape": "octahedral", "opposite_each_other": ["H₂O and H₂O", "H₂O and H₂O", "H₂O and I"], "bonds_to_the_centre": [{"donor": "I", "B3LYP-D4_lengths_Å": [2.739], "ωB97M-V_bond_orders": [0.93]}, {"donor": "H₂O", "B3LYP-D4_lengths_Å": [2.242, 2.242, 2.245, 2.254, 2.255], "ωB97M-V_bond_orders": [0.29, 0.29, 0.29, 0.29, 0.29]}], "ωB97M-V_charges_e": {"In": 1.43, "I": -0.34, "H₂O, on average": 0.18}, "most_positive_proton": {"on": "O", "ωB97M-V_charge_e": 0.445, "B3LYP-D4_bond_length_Å": 0.974}, "ωB97M-V_levels_eV": {"highest filled": -9.703, "lowest empty": -0.31}, "ωB97M-V_dipole_D": 24.53, "ωB97M-V_SMD_solvation_energy_kJ_per_mol": -1011.0, "CCSD_T1_diagnostic": 0.0111, "B3LYP-D4_zero_point_energy_kJ_per_mol": 327.4, "symmetry_number": 4, "searched": {"relaxations by the learned potential": 132, "constitutions ranked by DFT": 5, "forms that DFT began to relax": 6}, "other_forms": [{"form": "[InI(H₂O)₆]²⁺", "spin": "singlet", "shape": "pentagonal bipyramidal", "donors": {"I": 1, "H₂O": 6}, "free_energy_above_it_with_no_outer_waters_kJ_per_mol": {"ωB97M-V": 16.8, "PBE0-D3(BJ)": 22.2, "r²SCAN-D4": 14.6, "LC-ωPBE-D3(BJ)": 24.2}}], "forms_compared_with_outer_waters": {"about": "Each is from its own search, and as DFT left it. Their free energies are by ωB97M-V and the learned potential's vibrations, and are unsure by about 10 kJ/mol. ", "forms": [{"form": "[InI(H₂O)₅]²⁺", "spin": "singlet", "shape": "octahedral", "donors": {"I": 1, "H₂O": 5}, "free_energy_kJ_per_mol": 0}, {"form": "[InI(H₂O)₆]²⁺", "spin": "singlet", "shape": "pentagonal bipyramidal", "donors": {"I": 1, "H₂O": 6}, "free_energy_kJ_per_mol": 12}]}, "its_clusters_with_outer_waters": [{"hydrogen_bonds_given_to_the_outer_waters": 10, "hydrogen_bonds_taken_from_them": 2, "ωB97M-V_charge_on_them_e": 0.8, "B3LYP-D4_bonds_to_the_centre_Å": {"I": [2.783], "H₂O": [2.229, 2.23, 2.235, 2.24, 2.241]}, "ωB97M-V_chemical_potential_less_that_with_no_outer_waters_kJ_per_mol": -55.6}]}, {"species": "I⁻", "spin": "singlet", "ωB97M-V_most_negative_donor's_charge_e": -1.0, "ωB97M-V_levels_eV": {"highest filled": -8.031, "lowest empty": 1.075}, "ωB97M-V_dipole_D": 0.0, "ωB97M-V_SMD_solvation_energy_kJ_per_mol": -234.9, "CCSD_T1_diagnostic": 0.0065, "B3LYP-D4_zero_point_energy_kJ_per_mol": 0.0, "symmetry_number": 1, "its_clusters_with_outer_waters": [{"hydrogen_bonds_given_to_the_outer_waters": 0, "hydrogen_bonds_taken_from_them": 4, "ωB97M-V_charge_on_them_e": -0.2, "ωB97M-V_chemical_potential_less_that_with_no_outer_waters_kJ_per_mol": -5.4}, {"hydrogen_bonds_given_to_the_outer_waters": 0, "hydrogen_bonds_taken_from_them": 5, "ωB97M-V_charge_on_them_e": -0.24, "ωB97M-V_chemical_potential_less_that_with_no_outer_waters_kJ_per_mol": -13.8}, {"hydrogen_bonds_given_to_the_outer_waters": 0, "hydrogen_bonds_taken_from_them": 4, "ωB97M-V_charge_on_them_e": -0.22, "ωB97M-V_chemical_potential_less_that_with_no_outer_waters_kJ_per_mol": -7.8}]}, {"species": "[InI₂(H₂O)₄]⁺", "spin": "singlet", "coordination_number": 6, "shape": "distorted octahedral", "opposite_each_other": ["H₂O and H₂O", "H₂O and I", "H₂O and I"], "bonds_to_the_centre": [{"donor": "I", "B3LYP-D4_lengths_Å": [2.784, 2.784], "ωB97M-V_bond_orders": [0.84, 0.83]}, {"donor": "H₂O", "B3LYP-D4_lengths_Å": [2.295, 2.296, 2.301, 2.304], "ωB97M-V_bond_orders": [0.26, 0.26, 0.26, 0.25]}], "ωB97M-V_charges_e": {"In": 1.12, "I, on average": -0.39, "H₂O, on average": 0.16}, "most_positive_proton": {"on": "O", "ωB97M-V_charge_e": 0.44, "B3LYP-D4_bond_length_Å": 0.974}, "ωB97M-V_levels_eV": {"highest filled": -9.203, "lowest empty": -0.344}, "ωB97M-V_dipole_D": 22.0, "ωB97M-V_SMD_solvation_energy_kJ_per_mol": -409.0, "CCSD_T1_diagnostic": 0.0107, "B3LYP-D4_zero_point_energy_kJ_per_mol": 261.0, "symmetry_number": 2, "searched": {"relaxations by the learned potential": 132, "constitutions ranked by DFT": 9, "forms that DFT began to relax": 6}, "other_forms": [{"form": "[InI₂(H₂O)₅]⁺", "spin": "singlet", "shape": "pentagonal bipyramidal", "donors": {"I": 2, "H₂O": 5}, "free_energy_above_it_with_no_outer_waters_kJ_per_mol": {"ωB97M-V": 24.4, "PBE0-D3(BJ)": 29.1, "r²SCAN-D4": 24.5, "LC-ωPBE-D3(BJ)": 30.4}}, {"form": "[InI₂(H₂O)₃]⁺", "spin": "singlet", "shape": "trigonal bipyramidal", "donors": {"I": 2, "H₂O": 3}, "free_energy_above_it_with_no_outer_waters_kJ_per_mol": {"ωB97M-V": 10.5, "PBE0-D3(BJ)": 6.1, "r²SCAN-D4": 12.9, "LC-ωPBE-D3(BJ)": 7.3}}], "B3LYP-D4_harmonic_wavenumbers_cm⁻¹": "56i 51 61 77 87 100 108 114 126 140 149 153 153 166 186 267 267 304 322 443 450 469 485 598 620 627 654 1586 1589 1589 1598 3716 3717 3718 3722 3791 3792 3793 3795", "B3LYP-D4_atoms_Å": "In 0.000 0.000 0.000; I -1.126 -0.924 2.372; I 1.301 -2.194 -1.115; O 0.647 1.280 -1.799; O -1.945 -0.258 -1.192; O -0.856 2.093 0.439; O 1.904 0.840 0.966; H -0.065 1.829 -2.171; H 2.572 1.122 0.316; H -0.230 2.819 0.270; H -1.825 -0.158 -2.153; H -1.174 2.233 1.348; H -2.628 0.391 -0.948; H 1.016 0.787 -2.553; H 1.734 1.625 1.516", "its_clusters_with_outer_waters": [{"hydrogen_bonds_given_to_the_outer_waters": 8, "hydrogen_bonds_taken_from_them": 2, "ωB97M-V_charge_on_them_e": 0.55, "B3LYP-D4_bonds_to_the_centre_Å": {"I": [2.836, 2.852], "H₂O": [2.24, 2.248, 2.262, 2.281]}, "ωB97M-V_chemical_potential_less_that_with_no_outer_waters_kJ_per_mol": -29.3}], "the_first_cluster's_B3LYP-D4_atoms_Å": "In 0.000 0.000 0.000; I -2.027 -0.281 1.963; I 0.787 -2.736 -0.167; O 1.421 0.563 -1.638; O -1.513 -0.214 -1.668; O -0.399 2.245 -0.028; O 1.693 0.468 1.404; H 1.025 1.055 -2.402; H 2.397 0.971 0.916; H 0.403 2.830 -0.076; H -1.147 -0.584 -2.517; H -0.947 2.628 0.714; H -1.839 0.686 -1.913; H 2.182 1.096 -1.287; H 1.453 1.028 2.200; O -4.130 4.156 0.797; H -4.237 3.365 0.211; H -4.060 4.912 0.194; O 1.645 4.034 0.109; H 1.369 4.346 1.007; H 1.574 4.802 -0.478; O -4.259 1.871 -0.726; H -3.886 1.186 -0.147; H -3.562 2.024 -1.397; O -0.516 -0.989 -4.052; H 0.302 -1.546 -3.981; H -1.097 -1.431 -4.688; O 6.006 2.018 -0.445; H 6.422 2.562 0.243; H 6.327 2.395 -1.279; O -1.804 3.422 1.929; H -2.656 3.765 1.541; H -2.066 2.740 2.567; O 1.145 1.936 3.555; H 0.983 2.871 3.282; H 0.308 1.642 3.948; O 0.609 4.463 2.582; H 0.633 5.257 3.136; H -0.344 4.274 2.401; O 0.183 1.628 -3.831; H -0.076 0.724 -4.132; H 0.700 2.018 -4.553; O 1.741 -2.441 -3.660; H 2.529 -1.890 -3.787; H 1.681 -2.562 -2.693; O 3.274 1.890 -0.245; H 2.887 2.786 -0.121; H 4.253 1.982 -0.321; O -1.971 2.456 -2.286; H -1.404 2.587 -1.493; H -1.320 2.322 -3.010"}], "run_times": ["a search by a learned potential (OrbMol-v2, with a cheap continuum), with single points and forces by B3LYP-D4 in C-PCM water in PySCF, 2 runs (18 to 20 atoms): 211 to 212 s each on 8 vCPUs (AMD EPYC, Intel Xeon).", "relaxation of the likeliest forms by B3LYP-D4 in C-PCM water, in PySCF, 2 runs (18 to 20 atoms): 680 to 900 s each on 8 vCPUs (AMD EPYC, Intel Xeon).", "a search by a learned potential (OrbMol-v2, with a cheap continuum), with single points by B3LYP-D4 in C-PCM water in PySCF (3 atoms): 18 s on 8 vCPUs (AMD EPYC).", "relaxation of the likeliest forms by B3LYP-D4 in C-PCM water, in PySCF (3 atoms): 17 s on 4 vCPUs (AMD EPYC).", "vibrations by B3LYP-D4 in C-PCM water, in PySCF (3 atoms): 5 s on 4 vCPUs (AMD EPYC).", "def2-TZVPD single points in PySCF, in four functionals in SMD water, and in ωB97M-V also in C-PCM and a vacuum, 10 runs (1 to 20 atoms): 9 to 585 s each on 4 vCPUs (AMD EPYC, Intel Xeon).", "vibrations by B3LYP-D4 in C-PCM water, in PySCF, 5 runs (12 to 20 atoms): 210 to 643 s each on 16 vCPUs (AMD EPYC, Intel Xeon).", "a search of outer waters by a learned potential (OrbMol-v2, with a cheap continuum), 6 runs (37 to 56 atoms): 407 to 1,273 s each on 32 vCPUs (AMD EPYC, Intel Xeon).", "relaxation with outer waters by B3LYP-D4 in C-PCM water, in PySCF, 6 runs (37 to 56 atoms): 264 to 1,539 s each on 16 vCPUs (AMD EPYC, Intel Xeon).", "def2-TZVPD single points in PySCF, in three functionals in SMD water, 2 runs (51 to 53 atoms): 1,052 to 1,096 s each on 16 vCPUs (AMD EPYC).", "def2-TZVPD single points in PySCF, in three functionals in SMD water (56 atoms): 607 s on 32 vCPUs (AMD EPYC).", "vibrations with outer waters by B3LYP-D4 in C-PCM water, in PySCF, 7 runs (37 to 53 atoms): 628 to 2,738 s each on 32 vCPUs (AMD EPYC).", "single point by B3LYP-D4 in C-PCM water, in PySCF (1 atoms): 11 s on 4 vCPUs (Intel Xeon).", "def2-TZVPD single points in PySCF, in three functionals in SMD water, 3 runs (37 atoms): 615 to 781 s each on 8 vCPUs (AMD EPYC).", "a search for forms with more bound waters by a learned potential (OrbMol-v2, with a cheap continuum), with single points by B3LYP-D4 in C-PCM water in PySCF (18 atoms): 53 s on 8 vCPUs (AMD EPYC)."]}